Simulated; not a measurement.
{"formula": "Ca2Ag6Sn", "space_group": "C2/m", "property": "relaxed structure and formation energy", "method": {"name": "r²SCAN", "program": "dft", "known_error": "On alloys and other crystals with few anions or none in our tests, it missed measured formation enthalpies by 0.05 eV per atom and volumes by 1.5% on average. Its competing phases and elements may have used any of our builds. Put on one zero, their energies agreed within 0.13 meV per atom in nine of ten, but about one magnetic run in fifty ended in another state."}, "notes": ["A learned potential took the relaxation's first steps, and DFT finished it. No distortion of lower symmetry was looked for, except any that an order of spins or orbitals brings, so the crystal may be unstable against one.", "The values with spin–orbit coupling rest on a further run, with no atom moved. All the others leave it out.", "The hull is built from a list of measured and predicted phases of these elements, in the same method. Most of those were relaxed by a learned potential and then loosely by DFT, which in a few left the potential's cell as it was.", "In our tests the cohesive energies of 22 transition metals missed by 0.4 eV per atom on average, and a compound carries its elements' errors in proportion.", "The states at the Fermi level are averaged over about 0.1 eV.", "A label such as Ag1 counts that element's sites, in the structure's order.", "The formation energy is relative to fcc Ca, fcc Ag and grey Sn.", "Our list of phases has no other structure of this formula, so none was compared.", "r²SCAN puts grey tin, the reference for Sn, about 0.1 eV per atom too far below white tin, the metal (against the real difference in Mehl et al., arXiv:2010.07168). So a metal's formation energy can be about 0.1 eV too high for each Sn atom, as our fit to measured intermetallics also finds, with a wide scatter. That changes its energy above the hull only where elemental Sn is a competing phase."], "values": {"formation_energy_eV_per_atom": -0.244, "energy_above_hull_meV_per_atom": 53, "cohesive_energy_eV_per_atom": 2.98, "band_gap_eV": 0.0, "states_at_fermi_level_per_eV_per_atom": 0.3, "unenhanced_sommerfeld_coefficient_mJ_per_K2_per_mol_of_atoms": 0.7, "density_g_per_cm3": 7.2, "volume_Å3_per_atom": 21.68, "magnetic_order": "none", "formation_energy_with_spin_orbit_eV_per_atom": -0.245, "band_gap_with_spin_orbit_eV": 0.0, "states_at_fermi_level_with_spin_orbit_per_eV_per_atom": 0.29, "dimensions_of_bonding": 3, "is_polar": false, "nearest_neighbours_Å": {"Ag–Ag": 2.76, "Ag–Sn": 2.76, "Ca–Ag": 3.17}, "neighbours": {"Ca": "11 Ag at 3.17 to 3.80 Å, 3 Sn (1 at 3.43 and 2 at 3.50 Å) and 3 Ca (2 at 3.79 and 1 at 3.88 Å)", "Ag1": "1 Sn at 2.76 Å, 7 Ag at 2.79 to 3.04 Å and 3 Ca (2 at 3.17 and 1 at 3.45 Å)", "Ag2": "6 Ag at 2.76 to 3.07 Å, 1 Sn at 2.86 Å and 4 Ca at 3.18 to 3.80 Å", "Sn": "6 Ag (2 at 2.76 and 4 at 2.86 Å) and 6 Ca (2 at 3.43 and 4 at 3.50 Å) [icosahedron]"}, "lowest_mixture_of_other_formulas": [{"formula": "Ca2Ag7", "space_group": "Cmcm", "share_of_atoms": 0.5, "formation_energy_eV_per_atom": -0.218, "structure_is_from": "the Materials Project"}, {"formula": "CaAgSn", "space_group": "P-6m2", "share_of_atoms": 0.333, "formation_energy_eV_per_atom": -0.564, "structure_is_by_analogy": true}, {"formula": "Ag", "share_of_atoms": 0.167}], "energy_above_that_mixture_meV_per_atom": 53}, "structure": {"cell": {"a": 10.046, "b": 5.824, "c": 6.849, "beta": 103.12}, "sites": [["Ca", "4i", 0.3508, 0, 0.1367], ["Ag", "4i", 0.1223, 0, 0.6772], ["Ag", "8j", 0.1332, 0.2632, 0.3412], ["Sn", "2a", 0, 0, 0]], "relaxed_in": "r²SCAN", "before_relaxation": {"source": "a calculated one from the Alexandria database", "space_group": "C2/m", "cell": {"a": 10.064, "b": 5.947, "c": 6.878, "beta": 102.53}, "sites": [["Ca", "4i", 0.3495, 0, 0.1376], ["Ag", "4i", 0.1258, 0, 0.6806], ["Ag", "8j", 0.1298, 0.2643, 0.3416], ["Sn", "2a", 0, 0, 0]]}}, "notes_on_the_results": {"notes": ["No lower state came from starting with parallel spins.", "Its electrons could fill whole bands, but these overlap the next by at least 1.12 eV."]}, "run_times": {"relaxation_and_ground_state": ["The learned potential PET-MAD, first guess at the structure, which DFT may not use (9 atoms): 20 s on 4 vCPUs (AMD EPYC).", "r²SCAN single point, 2 runs (9 atoms): 12 s (180 k-points, light settings) and 19 s (48 k-points, spin-polarised) on 4 vCPUs (AMD EPYC).", "r²SCAN single point, 3 runs (9 atoms): from 6 s (180 k-points, spin-polarised, light settings) to 17 s (486 k-points) on 16 vCPUs (AMD EPYC), summing to 32 s.", "r²SCAN relaxation (9 atoms, 192 k-points, 5 steps): 12 s on 16 vCPUs (AMD EPYC).", "r²SCAN single point with band energies (9 atoms, 245 k-points, bands at 327 k-points): 14 s on 16 vCPUs (AMD EPYC).", "r²SCAN single point with density of states (9 atoms, 100 k-points, 800-point k-mesh for the density of states): 10 s on 16 vCPUs (AMD EPYC).", "r²SCAN+SOC single point with density of states (9 atoms, 100 k-points, 800-point k-mesh for the density of states): 54 s on 16 vCPUs (AMD EPYC).", "Together these used 36 vCPU-minutes."]}}